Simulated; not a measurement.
{"formula": "MgInRhO4", "space_group": "P4_122", "property": "electric field gradients and quadrupole couplings", "method": {"name": "r²SCAN", "program": "dft", "known_error": "In our tests on 74 crystals, 83 quadrupole couplings of various elements lay typically 10% from the measured ones, and within 25% four times in five, though small ones can be far off."}, "notes": ["The gradients are for atoms at rest. Vzz is the tensor's principal value of largest size. A coupling is the size of eQVzz/h, for the isotope's tabulated quadrupole moment Q (Stone, IAEA, INDC(NDS)-0833, 2021). A site's number counts its element's sites in the structure's order.", "Spin–orbit coupling is left out, which can move the gradients at and beside In. In our tests it moved some heavy elements' by next to nothing, and Bi's in Bi₂Se₃ by over half.", "The remaining notes are on the crystal's structure and ground state.", "The gap of an oxide of Zn, Cd, In or tetravalent Sn in r²SCAN is often half the real one."], "values": {"sites": {"Mg": {"Vzz_1e21_V_per_m2": -0.043, "asymmetry": 0.39, "isotope": "25Mg", "quadrupole_coupling_size_MHz": 0.208, "highest_NQR_line_MHz": 0.061}, "In": {"Vzz_1e21_V_per_m2": -3.2, "asymmetry": 0.42, "Vzz_axis": "at 48° to its shortest bond (to O)", "isotope": "115In", "quadrupole_coupling_size_MHz": 59.7, "highest_NQR_line_MHz": 9.81}, "Rh": {"Vzz_1e21_V_per_m2": -0.73, "asymmetry": 0.52}, "O1": {"Vzz_1e21_V_per_m2": 3.93, "asymmetry": 0.11, "isotope": "17O", "quadrupole_coupling_size_MHz": 2.43, "highest_NQR_line_MHz": 0.728}, "O2": {"Vzz_1e21_V_per_m2": -4.44, "asymmetry": 0.52, "isotope": "17O", "quadrupole_coupling_size_MHz": 2.75, "highest_NQR_line_MHz": 0.786}}}, "structure": {"cell": {"a": 6.176, "c": 8.728}, "sites": [["Mg", "4c", 0.2535, 0.2535, 0.375], ["In", "4a", 0, 0.2577, 0], ["Rh", "4b", 0.5, 0.2564, 0], ["O", "8d", 0.0194, 0.2605, 0.7513], ["O", "8d", 0.2623, 0.4893, 0.986]], "relaxed_in": "r²SCAN", "starting_structure": "a calculated one from the Open Quantum Materials Database"}, "ground_state": {"method": "r²SCAN", "program": "dft", "energy_above_hull_meV_per_atom": 18, "magnetic_order": "none"}, "notes_on_the_results": {"notes": ["By Löwdin's projections, In's p orbital along the axis of Vzz holds 0.42 electrons, and the two across it 0.41 each on average. These counts move charge from anions to cations, so they compare only between sites with like neighbours, and to about 0.03 electron. In our tests an imbalance of under 0.2 electron followed the gradient poorly."]}, "run_times": {"this_property": ["r²SCAN single point with electric field gradients (28 atoms, 108 k-points): 28 s on 4 vCPUs (AMD EPYC).", "r²SCAN single point (28 atoms, 108 k-points): 39 s on 4 vCPUs (AMD EPYC).", "Together these used 4.5 vCPU-minutes."]}}